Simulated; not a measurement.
{"formula": "RhSnRuO6", "space_group": "P4_2nm", "property": "magnetic moments under pressure", "method": {"name": "r²SCAN, from cells of slightly less and more volume with the shape and atoms relaxed, at 0 K", "program": "dft", "known_error": "In our tests of r²SCAN on three strongly magnetic metals, the net moment's fall with pressure was within 12% of the measured one in two of them, but three times too small in YFe₂, and in 29 crystals whose d ln m/d ln V was 1 or more, another meta-GGA found no magnetic order in half, and typically differed by a factor of two in the rest."}, "notes": ["The values leave out spin–orbit coupling.", "The remaining notes are on the crystal's structure and ground state.", "Without a U, r²SCAN can turn an insulating oxide or halide with moments into a metal.", "The magnetic orders were compared without spin–orbit coupling, which is strong on Ru, and can change which is lowest.", "r²SCAN can give a metal moments that are too large, or that the real one lacks, and can choose the wrong order."], "values": {"log_moment_slope_with_log_volume": 1.51, "hydrostatic_bulk_modulus_GPa": 237}, "structure": {"cell": {"a": 4.584, "c": 9.454}, "sites": [["Rh", "2a", 0, 0, 0], ["Sn", "2a", 0, 0, 0.3317], ["Ru", "2a", 0, 0, 0.6638], ["O", "4c", 0.1858, 0.1858, 0.8308], ["O", "4c", 0.1954, 0.1954, 0.5028], ["O", "4c", 0.1999, 0.1999, 0.1625]], "relaxed_in": "r²SCAN", "starting_structure": "a calculated one from the Alexandria database"}, "ground_state": {"method": "r²SCAN", "program": "dft", "energy_above_hull_meV_per_atom": 73, "magnetic_order": "ferrimagnetic"}, "notes_on_the_results": {"notes": ["With 2% less and more volume (steps of 0.02 in ln V), and the shape and atoms relaxed, in the same magnetic order, the pressure changes by +4.97 and −4.51 GPa, which is a bulk modulus of 237 GPa. Each 1% of volume changes a by 0.41% and c by 0.18%.", "The integral of the spin density's size, which is 0.20 μB per atom, changes by −3.18% when squeezed and by +2.86% when stretched, so d ln m/d ln V is 1.51. The net moment changes by −0.013 and +0.015 μB per formula unit."]}, "run_times": {"this_property": ["r²SCAN relaxation in a fixed cell, 5 runs (18 atoms, 432 k-points, spin-polarised): from 40 s (2 steps) to 56 s (4 steps) on 16 vCPUs (AMD EPYC), summing to 4.0 min."]}}